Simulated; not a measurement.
{"formula": "BaSrMg2F8", "space_group": "I-4", "property": "elastic stiffness", "method": {"name": "r²SCAN, from the stresses under strains of about 1% with the atoms relaxed, at 0 K", "program": "dft", "known_error": "In our tests of r²SCAN on semiconductors and insulators without moments, the bulk modulus was typically 6% from the measured one (167 crystals), and the shear modulus 4%, mostly too high (57)."}, "notes": ["The constants are the independent ones, in Voigt's notation, with x along a and y in the plane of a and b.", "The first three moduli are a polycrystal's, as Hill's means of Reuss's and Voigt's bounds, and they give the sound speeds and the Debye temperature. The hydrostatic bulk modulus is a single crystal's, in the limit of zero pressure. The minimum conductivity is Cahill's estimate of what vibrations alone would carry in the same solid fully disordered, at high temperature, and isn't the crystal's.", "An elastically stable crystal can still have unstable vibrations.", "The remaining notes are on the crystal's structure and ground state.", "The gap of a halide in r²SCAN is typically 25 to 35% too narrow, by our tests."], "caution": "Some of these results are doubtful; see the notes after them.", "values": {"bulk_modulus_GPa": 60.2, "shear_modulus_GPa": 13.6, "young_modulus_GPa": 37.8, "poisson_ratio": 0.4, "elastically_stable": true, "elastic_constants_GPa": {"C11": 90.8, "C12": 58.3, "C13": 41.8, "C33": 81.1, "C44": 18.6, "C66": 22.5, "C16": 17.2}, "density_g_per_cm3": 3.86, "hydrostatic_bulk_modulus_GPa": 59.6, "bulk_modulus_bounds_GPa": [59.6, 60.7], "shear_modulus_bounds_GPa": [7.1, 20.0], "universal_anisotropy_index": 9.1, "bulk_over_shear_modulus": 4.44, "young_moduli_along_x_y_z_GPa": [11.7, 11.7, 57.7], "linear_compressibilities_along_x_y_z_per_TPa": [4.57, 4.57, 7.62], "longitudinal_sound_speed_km_per_s": 4.5, "transverse_sound_speed_km_per_s": 1.87, "mean_sound_speed_km_per_s": 2.12, "debye_temperature_K": 254, "minimum_lattice_thermal_conductivity_W_per_m_K": 0.75}, "structure": {"cell": {"a": 5.538, "c": 11.938}, "sites": [["Ba", "2a", 0, 0, 0], ["Sr", "2c", 0, 0.5, 0.25], ["Mg", "2b", 0, 0, 0.5], ["Mg", "2d", 0, 0.5, 0.75], ["F", "8g", 0.1442, 0.2478, 0.4137], ["F", "8g", 0.1668, 0.744, 0.8289]], "relaxed_in": "r²SCAN", "starting_structure": "a calculated one from the Alexandria database"}, "ground_state": {"method": "r²SCAN", "program": "dft", "energy_above_hull_meV_per_atom": 88, "magnetic_order": "none"}, "notes_on_the_results": {"notes": ["The crystal is so anisotropic that its polycrystal's shear modulus, and what follows from that, is only a rough guide."]}, "run_times": {"this_property": ["r²SCAN relaxation in a fixed cell for the elastic constants, 5 runs (12 atoms, 128 k-points): from 7 s (1 step) to 29 s (5 steps) on 16 vCPUs (AMD EPYC), summing to 89 s."]}}